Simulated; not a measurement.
{"fragment": "CH3C(C)CH2", "formula": "C4H5", "face": "Mo(110)", "about": "Part of a network of reactions for the thermal atomic layer deposition of Mo on itself. The slab was cut from the crystal at rev-vdW-DF2's lattice (a = 3.149 Å), and is 6.7 Å thick, with its lowest 50% of atoms held. In rev-vdW-DF2's tests of this slab with Cl, CO and an adatom, a finer k-mesh than the energies' moved an energy of adsorption by up to 0.03 eV (1.5%), a wider cell (where the site was the same) by 0.02 eV (0.8%), and more held layers by 0.02 eV (0.9%), where the percentages are of those energies' mean size. ", "method": "Plane-wave PAW DFT. rev-vdW-DF2 made the structures and vibrations, from starts that learned potentials proposed, and r²SCAN+rVV10, optB88-vdW and RPBE are single points on those structures. optB88-vdW is close kin to rev-vdW-DF2, so their agreement shows little, and RPBE has no dispersion, so it binds large fragments too weakly. A star marks what is adsorbed. Each fragment is alone in its cell on a clean face, where a film that grows is crowded and rough. Energies are electronic, with no zero-point energy unless they say so. The slab is Mo64, with its lowest 32 atoms held, in a cell of 1.12 nm² by 25 Å, with a dipole correction. Its k-mesh is 2×2 shifted for structures and 3×3 for energies, which are extrapolated from a Gaussian smearing of 0.2 eV. Each energy had a search for lower electronic states. rev-vdW-DF2's also tested for a magnet, and the other methods have spin only where it found one. Free molecules and solids were relaxed in rev-vdW-DF2 too, in cells and meshes of their own, and each method has one cutoff for them and the slab. Atoms count as bonded within 1.22 times the sum of their covalent radii plus 0.1 Å, and hollows of different stacking aren't told apart. Wavenumbers are with the slab held still, so by the reduced mass the stretch of a bond to one of its atoms is too low, by up to about half where that atom is much the lighter.", "search": "The learned potential PET-MAD relaxed 112 starts, which were made by docking it at random sites. It then tried 64 changes to the lowest. Another learned potential relaxed 144 more starts. DFT relaxed 5 of the proposed structures.", "known_errors": ["Against 9 binding energies of H, O and small molecules on Ru, Rh and Ir, derived from measurements, the mean absolute error was 0.33 eV (29% of the mean size) in rev-vdW-DF2, 0.49 (43%) in r²SCAN+rVV10, 0.33 (29%) in optB88-vdW and 0.29 (25%) in RPBE. In rev-vdW-DF2, all of them were too strong. RPBE's error is mostly that of NH₃ and two alkanes, which it binds too weakly or not at all. In rev-vdW-DF2, 7 differences between them of over 0.2 eV (0.61 on average) were 25% off, and 100% had the right sign. So rev-vdW-DF2 missed our pass mark (0.2 eV and 25%, with differences under 50% off and 85% right in sign). Trends between faces are barely tested. No measured case had a halogen, a precursor or a large ligand, or was on Mo or a compound.", "A random 75 early fragments were searched again, about three times as hard and from another seed. In rev-vdW-DF2 that found a state over 0.1 eV lower (3% of a mean formation energy) in 6 of them, by at most 0.8 eV. The larger ones among them had had about 50 to 65 starts on PET-MAD, where later ones have 112."], "formation_energy_eV": {"reaction": "4 CH4(g) → CH3C(C)CH2* + 5.5 H2(g)", "rev-vdW-DF2": 2.28, "r²SCAN+rVV10": 2.6, "optB88-vdW": 2.35, "RPBE": 3.68, "range": "1.40 eV, 51% of their mean size (0.32 eV without RPBE)", "signs": "agree"}, "in_rev-vdW-DF2": {"bonded": "C to 3 Mo; C to 1 Mo; C to 2 Mo; H to 1 Mo", "bonds_to_the_slab_Å": {"C1–Mo(s)": [2.08, 2.13, 2.19], "C2–Mo(s)": [2.26], "C3–Mo(s)": [2.31, 2.46], "H4–Mo(s)": [2.05]}, "own_bonds_Å": {"C1–C2": 1.42, "C2–C3": 1.46, "C3–H4": 1.15, "C3–H5": 1.1, "C2–C6": 1.5, "C6–H7": 1.1, "C6–H8": 1.1, "C6–H9": 1.1}, "bader_charge_e": -1.21, "bader_charges_e": {"C1": -0.83, "C2": -0.09, "C3": -0.35, "H4": -0.03, "H5": 0.02, "C6": 0.03, "H7": 0.02, "H8": 0.01, "H9": 0.01}, "work_function_eV": {"clean": 4.84, "with_it": 4.44}, "d_band_centre_of_the_bonded_atoms_when_clean_eV": -0.21, "largest_move_of_a_slab_atom_Å": 0.14, "wavenumbers_cm-1": "114 141 170 198 253 342 390 462 491 558 707 842 947 988 1010 1073 1192 1302 1346 1372 1421 1424 2452 2917 2969 2976 3011", "poses_and_their_eV_above_it_on_the_structures_mesh": [["C to 3 Mo; C to 1 Mo; C to 2 Mo; H to 1 Mo", 0.0], ["C to 3 Mo; C to 1 Mo; C to 2 Mo; H to 1 Mo", 0.04], ["C to 3 Mo (×2); C to 1 Mo; H to 1 Mo", 0.18], ["C to 3 Mo; C to 1 Mo; C to 2 Mo", 0.35]], "structure_Å": "C1 0.00 0.00 1.37; C2 1.03 0.46 2.23; C3 2.34 -0.13 1.95; H4 2.32 -1.27 2.04; H5 3.20 0.25 2.54; C6 0.85 1.47 3.33; H7 0.71 0.95 4.29; H8 -0.05 2.09 3.14; H9 1.72 2.13 3.42; Mo(s) -0.32 -1.61 0.08; Mo(s) -1.36 0.99 0.06; Mo(s) 1.50 0.92 0.07; Mo(s) 2.51 -1.67 0.04"}, "run_times": ["a search for a fragment's poses with the learned potential PET-MAD (73 atoms): 289 s on 16 vCPUs (AMD EPYC).", "relaxations with a learned potential, and not DFT (73 atoms): 6 s on one shared H100.", "rev-vdW-DF2 relaxation of a slab, 6 runs (64 to 73 atoms): 29 to 145 s each on 16 vCPUs (AMD EPYC).", "rev-vdW-DF2 single point on a slab, with a search for lower electronic states, 3 runs (64 to 73 atoms): 20 to 369 s each on 16 vCPUs (AMD EPYC).", "r²SCAN+rVV10 single point on a slab, with a search for lower electronic states, 2 runs (64 to 73 atoms): 166 to 205 s each on 16 vCPUs (AMD EPYC).", "optB88-vdW single point on a slab, with a search for lower electronic states, 2 runs (64 to 73 atoms): 41 to 84 s each on 16 vCPUs (AMD EPYC).", "RPBE single point on a slab, with a search for lower electronic states, 2 runs (64 to 73 atoms): 45 to 70 s each on 16 vCPUs (AMD EPYC).", "rev-vdW-DF2 force constants of an adsorbate by finite differences in the DFT code, 2 runs (73 atoms): 496 to 616 s each on 16 vCPUs (AMD EPYC)."]}